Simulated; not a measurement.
{"formula": "LaY2Zr", "space_group": "R3m", "property": "plasma frequency and Fermi velocity", "method": {"name": "r²SCAN", "program": "The DFT code and BoltzTraP2 26.3.1", "known_error": "In our tests on 28 metals, its plasma frequencies missed the measured ones by 13% in the median and were mostly too high, most of all in the magnets Fe and FeSn, at 1.7 and 2.6 times the measured."}, "notes": ["BoltzTraP2 interpolated the bands from 484 irreducible k-points. The sums over the Fermi surface are at 300 K, without spin–orbit coupling. The plasma frequency is Drude's, unscreened. All electrons are taken to have one mean free path λ, which isn't calculated. Correlations that make electrons heavier are left out.", "These are the figures of the magnetic order that is given, and can change much with that order."], "caution": "The crystal's structure or ground state is in some doubt; see the notes after the results.", "values": {"plasma_frequency_eV": 2.66, "rms_fermi_velocity_1e5_m_per_s": 2.85, "resistivity_times_mean_free_path_1e-16_ohm_m2": 21.5, "lowest_plasma_frequency_eV": 1.54, "highest_plasma_frequency_eV": 3.07, "resistivity_times_mean_free_path_along_best_axis_1e-16_ohm_m2": 16.6, "resistivity_times_mean_free_path_along_worst_axis_1e-16_ohm_m2": 51.8, "spin_polarisation_of_current_percent": 12}, "structure": {"cell": {"a": 3.543, "c": 34.44}, "sites": [["La", "3a", 0, 0, 0], ["Y", "3a", 0, 0, 0.4222], ["Y", "3a", 0, 0, 0.5744], ["Zr", "3a", 0, 0, 0.1647]], "relaxed_in": "r²SCAN", "starting_structure": "a calculated one from the Alexandria database"}, "ground_state": {"method": "r²SCAN", "program": "dft", "energy_above_hull_meV_per_atom": 104, "magnetic_order": "ferrimagnetic"}, "notes_on_the_results": {"notes": ["The plasma frequency is 3.07 eV in the ab plane and 1.54 along c, with a root mean square of 2.66.", "The resistivity times λ is 16.6 × 10⁻¹⁶ Ω m² in the ab plane and 51.8 along c, with a harmonic mean of 21.5.", "The mean plasma frequency is 1.76 eV for the spin of the positive moments and 1.99 eV for the spin of the negative moments, which add in squares. In these sums the two spins have 0.53 and 0.51 states per eV and atom, with root-mean-square velocities of 2.63 and 3.06 × 10⁵ m/s. With one relaxation time, the current's spin polarisation is 12%, in favour of the spin of the negative moments.", "The remaining notes are on the crystal's structure and ground state.", "DFT often gives a metal weak moments that the real one lacks, so this one's may not be real."]}, "run_times": {"this_property": ["r²SCAN single point with band energies, 5 runs (4 atoms, 2,000 k-points, spin-polarised): from 62 s (bands at 320 k-points) to 1.7 min (bands at 484 k-points) on 16 vCPUs (Intel Xeon), summing to 6.8 min.", "BoltzTraP2, band interpolation and Boltzmann transport, 3 runs (4 atoms, 10 bands): from 4 s (72 irreducible k-points) to 7 s (484 irreducible k-points) on 4 vCPUs (AMD EPYC), summing to 16 s.", "Together these used 1.8 vCPU-hours."]}}